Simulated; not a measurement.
{"formula": "LaY2Rh9", "space_group": "R-3m", "property": "optical response and colour of a metal", "method": {"name": "r²SCAN", "program": "dft", "known_error": "In our tests on 21 metals, its reflectance near 633 nm missed the measured one by 4 percentage points in the median, but by 19 to 28 in copper, TiN and AuAl₂, and in an earlier test by 38 in VN."}, "notes": ["The spectrum is that of independent particles, without local fields or spin–orbit coupling. The free electrons' damping isn't calculated, but taken as 0.1 eV. The transitions between bands are smeared by 0.1 eV, and their lifetimes, which would smooth peaks and dips, are left out.", "A reflectance is a flat surface's at normal incidence, and the colour is that of its mirror reflection in daylight. They and ε are means over polarisations. The film is free-standing and has that mean ε, and the sunlight is AM1.5G. The sphere is far smaller than the wavelength, and a value for a range is a mean over photon energy.", "r²SCAN misplaces the f levels of La, so the transitions from or to them are unreliable.", "The lowest plasmon is taken as the first energy at which ε₁ rises through zero with an ε₂ under 2, or under 5 if that zero is sharp. The strongest peak of energy loss can lie far higher. Over 8 eV ε₁ often grazes zero, so the plasmon can be many eV wide, and another zero could have counted. Its energy hasn't been tested against measurement."], "values": {"unscreened_plasma_energy_of_free_electrons_eV": 3.78, "least_unscreened_plasma_energy_over_polarisations_eV": 3.3, "polarisation_of_plasmon_and_onset": "across c", "lowest_plasmon_eV": 10.03, "interband_onset_eV": null, "reflectance_percent": {"450 nm": 60, "550 nm": 66, "633 nm": 69, "650 nm": 69}, "permittivity_at_633_nm": {"ε1": -13, "ε2": 29}, "interband_ε2": {"0.5 eV": 87, "0.75 eV": 68, "1 eV": 60, "1.25 eV": 50, "1.5 eV": 43, "2 eV": 28, "3 eV": 15, "5 eV": 7.6}, "plasmonic_quality_−ε1/ε2_at_633_nm": 0.45, "colour_CIELAB": {"L*": 85, "a*": 1, "b*": 5, "C*": 5}, "sunlight_absorbed_by_an_opaque_piece_percent": 32, "daylight_through_a_10_nm_film_percent": 18, "width_of_hyperbolic_range_eV": 0.0, "absorption_of_a_small_sphere_in_water_um2_per_um3": {"400 to 700 nm": 12, "700 to 1350 nm": 3.1}, "mean_interband_ε2_from_800_to_2500_nm": 59}, "structure": {"cell": {"a": 5.267, "c": 26.082}, "sites": [["La", "3a", 0, 0, 0], ["Y", "6c", 0, 0, 0.1393], ["Rh", "3b", 0, 0, 0.5], ["Rh", "6c", 0, 0, 0.3328], ["Rh", "18h", 0.1666, 0.8334, 0.2501]], "relaxed_in": "r²SCAN", "starting_structure": "a calculated one from the Alexandria database"}, "ground_state": {"method": "r²SCAN", "program": "dft", "energy_above_hull_meV_per_atom": 0, "magnetic_order": "none"}, "notes_on_the_results": {"notes": ["The free electrons' plasma energy is 3.78 eV (4.0 across c and 3.3 along c). The plasmon is given for light polarised across c, where the crystal conducts best. With the transitions between bands, the lowest plasmon lies at 10.03 eV, where that polarisation's ε₁ rises through zero and ε₂, with the free electrons' part, is 0.94.", "For light polarised across c, the ε₂ of the transitions between bands is already over 1 at 0.3 eV, the lowest energy that is looked at, so no onset is given. A clear window, in which it stays under 1 just above the plasmon, is looked for only where the plasmon lies under 5 eV.", "At 633 nm, depending on the polarisation, it reflects 66% across c and 74% along c, a contrast of 9 points by the unrounded values.", "The absorption of a small sphere of it in water has no strong, clear peak between 0.5 and 5 eV, but rises to 72 μm² per μm³ by 5 eV. The sphere's plasmon needs ε₁ near −3.5 and a small ε₂.", "From 0.78 eV to 1.07 eV, ε₁ is negative for one polarisation and positive for another. But to count as hyperbolic it has to be larger in size than ε₂ in both, and no such range is 0.05 eV wide. Within that stretch it comes nearest at 0.88 eV, where ε is −12 + 61i across c and 9.6 + 69i along c."]}, "run_times": {"this_property": ["r²SCAN single point with independent-particle optics (12 atoms, 256 k-points, 224 bands, k·p interpolation between the k-points): 2.7 min on 4 vCPUs (AMD EPYC)."]}}